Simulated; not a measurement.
{"formula": "Cu2CdGeTe2S2", "space_group": "Fmm2", "property": "spin–orbit splittings at the band edges", "method": {"name": "r²SCAN with spin–orbit coupling", "program": "dft", "known_error": "In our tests on 11 semiconductors with no atom heavier than tellurium, r²SCAN's split-off energies were typically 5% under the measured ones (in Carrier and Wei, arXiv:cond-mat/0403409), while its gaps are usually too narrow, and its spin splittings have had only one test against measurement (Sakano et al., arXiv:1205.3005)."}, "notes": ["The bands, and so the gap, were made self-consistent with spin–orbit coupling, with no atom moved.", "Coordinates of k are in the reciprocal axes of the conventional cell.", "The remaining notes are on the crystal's structure and ground state.", "r²SCAN puts Cu's and Ag's filled d levels too high, so such a compound's gap is typically 0.6 to 1.1 eV too narrow, and can close."], "caution": "Some of these results are doubtful; see the notes after them.", "structure": {"cell": {"a": 8.24, "b": 8.286, "c": 11.227}, "sites": [["Cu", "8b", 0.25, 0.25, 0], ["Cd", "4a", 0, 0, 0.2054], ["Ge", "4a", 0, 0, 0.716], ["Te", "8c", 0, 0.2394, 0.8628], ["S", "8d", 0.2224, 0, 0.5915]], "relaxed_in": "r²SCAN", "starting_structure": "a calculated one from the Open Quantum Materials Database"}, "values": {"r²SCAN_gap_without_the_coupling_eV": 0.23, "r²SCAN_gap_with_the_coupling_eV": 0.19, "valence_top_at": "near k = (0.02, 0, 0)", "conduction_bottom_at": "near k = (0.02, 0, 0)", "valence_spin_splitting_meV": 47, "valence_spin_splitting_coefficient_α_eV_Å": 1.4, "conduction_spin_splitting_meV": 42, "conduction_spin_splitting_coefficient_α_eV_Å": 1.4}, "ground_state": {"method": "r²SCAN", "program": "dft", "energy_above_hull_meV_per_atom": 64, "magnetic_order": "none"}, "notes_on_the_results": {"notes": ["r²SCAN's gap with the coupling, 0.19 eV, is well under HSE06's with spin–orbit coupling, 0.69, which can make the spin splittings many times too large.", "Without the coupling, the valence edge at Γ has three levels within 277 meV. With it, the second pair of levels there lies 275 meV lower than the first, and the third 382 meV lower. The closest fit to one threefold level has a split-off energy of 219 meV, with the reverse of the coupling's sign in p orbitals. That doesn't count as a value, since unrelated levels can fit an energy so far under their spread by chance.", "Without the coupling, the conduction edge isn't a threefold level that lies clear of the other bands, so it gets no split-off energy.", "Spins at the valence edge: the band's two branches lie 47 meV apart. The edge lies 0.032 Å⁻¹ from Γ, where time reversal makes them meet, and 12 meV higher than the band there. Near Γ they part by 2αk, with a linear coefficient α of 1.45 eV Å along [1 0 0], 0.88 along [0 1 0], and next to nothing at right angles to both. The edge's offset is partly in a direction with less splitting, and parts the levels only as 0.019 Å⁻¹ would at the largest α. The spins circle round the point at right angles to k, in Rashba's pattern. Their component along any one axis makes up at most 81% of their squared length, with each direction of k weighted by its splitting squared. But the spin–orbit field that splits the branches keeps less to one axis than the spins do, since they follow it more fully along some axes than along others. The field's share, which is the largest α² over the sum of α² along α's three principal axes, is 73%, and counts as the overall share. Rashba's pattern makes up 90% of the spins' squared length, with the same weights.", "Spins at the conduction edge: the band's two branches lie 42 meV apart. The edge lies 0.016 Å⁻¹ from Γ, where time reversal makes them meet, and 12 meV lower than the band there. Near Γ they part by 2αk, with a linear coefficient α of 1.44 eV Å along [1 0 0], 0.80 along [0 1 0], and next to nothing at right angles to both. The spins circle round the point at right angles to k, in Rashba's pattern. Their component along any one axis makes up at most 80% of their squared length, with each direction of k weighted by its splitting squared. But the spin–orbit field that splits the branches keeps less to one axis than the spins do, since they follow it more fully along some axes than along others. The field's share, which is the largest α² over the sum of α² along α's three principal axes, is 77%, and counts as the overall share. Rashba's pattern makes up 90% of the spins' squared length, with the same weights."]}, "run_times": {"this_property": ["r²SCAN+SOC single point with band energies (8 atoms, 75 k-points, with a search for the band edges over many further k-points): 35 s on 16 vCPUs (AMD EPYC)."]}}